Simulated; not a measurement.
{"formula": "MoFe2P12", "space_group": "Pbcn", "property": "point defect", "of": {"defect": "interstitial H"}, "method": {"name": "DD-RSH-CAM supercell at one k-point, with the atoms held where r²SCAN left them after a search in PBEsol, and corrected for its size", "program": "VASP 6.6.1, with our DFT code for the band gap and the permittivities, and pydefect 0.10.1 for the correction", "known_error": "Hydrogen's levels were 0.13 eV from measured ones on average in eight semiconductors."}, "notes": ["Charges from +1 to −1 were calculated, in a supercell of 120 atoms whose images lie 11.4 Å apart. There, at one mean-value k-point, away from Γ, VASP relaxed 13 defect structures with PBEsol, and then, with r²SCAN, the best at each charge that the defect held. A relaxation stops, often at its first step in the second functional, once it is predicted to gain under 4 meV more in the first or 8 meV in the second, and that gain is counted. One that runs out of steps may have up to 50 meV left. The size correction (after Kumagai and Oba) uses a static permittivity of 23 to 24 by axis, from our DFT code's perturbation theory with r²SCAN. That functional gives this crystal a direct gap of only 0.53 eV, so the permittivity is a rough one, from a coarse k-mesh that avoids the points of high symmetry.", "This method can miss carriers that trap themselves on low-spin Co in its oxides, so it may miss one on Fe here, and a shallow level may in truth be deep.", "Only its likeliest places were calculated, so a lower one may have been missed. Only the nearest neighbours are listed, so longer bonds may be left out.", "A shallow level's depth isn't the hybrid's own, since the model takes its mass and permittivity from the study in r²SCAN.", "The remaining notes are on the crystal's structure and ground state.", "r²SCAN puts the magnetic metals Cr, Fe and Co too low in energy beside many of their compounds, so one that has been made can seem unstable, most of all where that element is among its competing phases."], "caution": "Some of these results are doubtful; see the notes after them.", "values": {"host_band_gap_eV": 0.53, "stable_charges": [1, 0], "transition_levels": [{"charges": "+1/0", "above_valence_band_eV": 0.52, "below_conduction_band_eV": 0.01, "kind": "shallow donor"}]}, "structure": {"cell": {"a": 13.734, "b": 5.676, "c": 11.102}, "sites": [["Mo", "4c", 0, 0.1001, 0.25], ["Fe", "8d", 0.1505, 0.3961, 0.5417], ["P", "8d", 0.0081, 0.2461, 0.6012], ["P", "8d", 0.0872, 0.4381, 0.3559], ["P", "8d", 0.0917, 0.235, 0.0609], ["P", "8d", 0.1686, 0.016, 0.8044], ["P", "8d", 0.1893, 0.3807, 0.7295], ["P", "8d", 0.2025, 0.0315, 0.5002]], "relaxed_in": "r²SCAN", "starting_structure": "a measured one from the Crystallography Open Database"}, "ground_state": {"method": "r²SCAN", "program": "our DFT code", "energy_above_hull_meV_per_atom": 3, "magnetic_order": "none"}, "notes_on_the_results": {"notes": ["Those differ slightly, which adds to the error of any difference between the runs, and can by itself fail a check.", "VASP then ran DD-RSH-CAM on two of the defect's structures and on the perfect cell, with the atoms held. Those are the states that were stable in r²SCAN or might become so, and the hybrid hasn't tested any other charge. The valence-band top is the perfect cell's highest level, moved by r²SCAN's step from its k-point to the true top, and the gap of 0.5 eV is DD-RSH-CAM's by our DFT code. DD-RSH-CAM's share of exact exchange falls from 100% at short range to 5% at long range, which is the inverse of the crystal's electronic permittivity, and is half way between at 0.3 Å. Where a band edge is made of d levels whose shell isn't full, DD-RSH-CAM's gap can be far too wide: by 1 to 3 eV in the monoxides from MnO to NiO (Liu et al., 2020, J. Phys.: Condens. Matter 32, 015502). In our tests it is 0.7 eV too wide in TiO₂, whose shell is empty, and in LiCoO₂, whose cobalt has no moment, it is 6.5 eV where HSE06 gives 4.2.", "As the Fermi level rises through the gap, the defect's charge goes from +1 to 0. (+1/0) is shallow: no deeper state of its electron was found, and a hydrogen-like model with a calculated band mass of 0.61 free-electron masses binds it by roughly 0.015 eV. No negative state was found to be stable in the gap.", "Counting from the valence-band top, the study from r²SCAN's energies, in HSE06's gap of 0.6 eV, has (+1/0) shallow, about 0.015 eV from the conduction-band bottom by a hydrogen-like model.", "At a charge of +1, it has 1 Mo at 1.65 Å.", "In DD-RSH-CAM some of the charge is in a band at a charge of 0, so that state is left out.", "These further numbers aren't settled. A state at a charge of 0 isn't counted, since some of the charge is in a band. If it is counted, then by DD-RSH-CAM's own states, at +1 and 0, (+1/0) lies 0.14 eV inside the conduction band. The energy of so spread an electron depends on the cell. At its one k-point, the perfect crystal's lowest empty level lies 0.34 eV above the conduction-band bottom, and the electron gains up to 0.08 eV by exchange with itself.", "The remaining notes are on the crystal's structure and ground state.", "In r²SCAN, a gap as narrow as this crystal's is often half the real one, or less."]}, "run_times": {"this_property": ["Our DFT code, r²SCAN DFPT permittivity and Born charges with their ground state (60 atoms, 60 k-points, further k-points of its own for the field's response): 7.2 min on 16 vCPUs (AMD EPYC).", "Our DFT code, RPA@r²SCAN dielectric matrix at one q-point with its ground state (60 atoms, 2 k-points, 3,610 empty bands, 100 eV screening cutoff): 6.7 min on 16 vCPUs (AMD EPYC).", "Our DFT code, DD-RSH-CAM single point (60 atoms, 8 k-points): 5.7 min on 32 vCPUs (AMD EPYC).", "Our DFT code, DD-RSH-CAM's screened stand-in single point with band energies, 2 runs (60 atoms, 8 k-points): 6.4 min (bands at 2 k-points) and 10 min (bands at 4 k-points) on 32 vCPUs (AMD EPYC).", "Our DFT code, r²SCAN single point (60 atoms, 12 k-points): 29 s on 4 vCPUs (AMD EPYC).", "Our DFT code, HSE06 single point with band energies (60 atoms, 8 k-points, bands at 2 k-points): 6.2 min on 32 vCPUs (AMD EPYC).", "Our DFT code, r²SCAN single point with band energies (60 atoms, 45 k-points, bands at 4 k-points): 18 s on 16 vCPUs (AMD EPYC).", "Our DFT code, r²SCAN DFPT permittivity and Born charges with their ground state (60 atoms, 12 k-points): 30 min on 16 vCPUs (AMD EPYC).", "Our DFT code, r²SCAN DFPT Γ-point phonons with their ground state (60 atoms, 12 k-points): 11 h on 16 vCPUs (AMD EPYC).", "pydefect, finite-size charge corrections, 14 runs: 2 to 4 s each on 4 vCPUs (AMD EPYC), summing to 35 s.", "Its runs, timed or not, include those on the perfect crystal, and the semilocal search for the defect's structures."]}}